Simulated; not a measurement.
{"material": "amorphous HfMgO₃ on monolayer WSe₂", "family": "amorphous insulators on monolayer channels", "design": {"channel": "WSe2", "host": "Hf", "guest": "Mg", "share": 0.5, "nitrogen": 0}, "what": "one cell of amorphous HfMgO₃", "formula": "Hf22Mg22O66", "method": "Quenched from the melt with the learned potential PET-MAD, which also gave the vibrations, and relaxed with its cell in r²SCAN (our DFT code). The gap with vibrations is from one snapshot, so its difference from the gap at rest is noisy. A gap is at Γ. It passes over one filled level for every 20 anions, and up to as many empty ones that are spread over fewer than ten atoms. The optical permittivity is from r²SCAN in VASP.", "check_against_measurements": {"summary": "This method failed its check, against 20 barriers for holes by photoemission on MoS₂ and WS₂ of one or more layers. A change of insulator was 1.31 eV off (root mean square), where 0.5 was allowed and predicting no change gives 1.28. The values were 1.0 eV off, and the worst, one each of TiO₂ and ZnO, 2.5 eV. Three changes of channel on silica were 0.95 eV off, against 0.57. Six conduction edges by internal photoemission were from 0.4 eV too low to 1.4 eV too high. These figures are from before hydrogen was tethered to the anions in the melt. The channel's gap, which the barrier for electrons subtracts, is unchecked, as are the density, the permittivity and the bonds.", "properties": {}}, "caveats": ["By our own rule, a cell is partly crystallised if its cations' strongest Bragg peak is over half a perfect crystal's. Glassy ones have 0.15 to 0.4 of it, and some lie between.", "The hybrid's gaps of these glasses can miss those of real films by about 2 eV either way. Silica's is 9.9 eV against a measured 8.9 (Afanas'ev and Stesmans, 2000)."], "quench_ps": 13.8, "partly_crystallised": false, "density_g_cm3": 6.991, "optical_permittivity_zz": 3.63, "gap_ev": {"r2scan": 4.486, "hse06": 5.504, "dielectric_dependent_pbe0": 6.486, "dielectric_dependent_pbe0_with_vibrations": 6.155}, "cations": {"Hf": {"anions_around": 6.227, "median_bond_angstrom": 2.112}, "Mg": {"anions_around": 4.909, "median_bond_angstrom": 2.039}}, "largest_force_left_ev_angstrom": 0.063, "structure_from_learned_potential": {"lattice_angstrom": [[10.96, 0.0, 0.0], [0.0, 10.96, 0.0], [0.0, 0.0, 10.96]], "sites_fractional": [["O", 0.1832, 0.2519, 0.9611], ["O", 0.4103, 0.8521, 0.7297], ["O", 0.9454, 0.9792, 0.7573], ["Mg", 0.6522, 0.7961, 0.2455], ["O", 0.5728, 0.0015, 0.8356], ["Hf", 0.8858, 0.9288, 0.0986], ["O", 0.6935, 0.9495, 0.1497], ["O", 0.0992, 0.5252, 0.0212], ["O", 0.9306, 0.5877, 0.5912], ["Mg", 0.7013, 0.4367, 0.8942], ["O", 0.528, 0.1778, 0.3816], ["Hf", 0.6882, 0.7552, 0.5043], ["O", 0.4458, 0.4319, 0.9851], ["O", 0.4891, 0.1189, 0.6163], ["Hf", 0.4981, 0.6085, 0.0593], ["O", 0.9209, 0.2641, 0.9904], ["Hf", 0.3869, 0.0356, 0.7585], ["Mg", 0.5896, 0.1942, 0.7873], ["Hf", 0.25, 0.2372, 0.2854], ["Hf", 0.7741, 0.1774, 0.0399], ["Hf", 0.2976, 0.7649, 0.6209], ["O", 0.3177, 0.3537, 0.6562], ["O", 0.2988, 0.198, 0.4559], ["Hf", 0.8795, 0.169, 0.594], ["O", 0.0436, 0.9787, 0.0097], ["O", 0.558, 0.3516, 0.6852], ["O", 0.7706, 0.8614, 0.3768], ["O", 0.387, 0.4378, 0.4202], ["O", 0.9868, 0.9144, 0.2529], ["O", 0.8912, 0.1052, 0.1695], ["O", 0.3147, 0.5862, 0.0996], ["Hf", 0.017, 0.3948, 0.3329], ["O", 0.2814, 0.9857, 0.9156], ["O", 0.0778, 0.2253, 0.3609], ["O", 0.459, 0.7677, 0.9588], ["O", 0.5788, 0.4796, 0.1882], ["Mg", 0.1515, 0.6345, 0.1656], ["Mg", 0.9507, 0.4342, 0.9558], ["Mg", 0.7993, 0.6779, 0.9908], ["O", 0.171, 0.7699, 0.9104], ["Mg", 0.9884, 0.8916, 0.5947], ["O", 0.7092, 0.6327, 0.3451], ["O", 0.0432, 0.2432, 0.6547], ["O", 0.8296, 0.8097, 0.6362], ["O", 0.2637, 0.4623, 0.8579], ["Mg", 0.1411, 0.9471, 0.1919], ["O", 0.7788, 0.0072, 0.9483], ["Hf", 0.5923, 0.902, 0.9956], ["Mg", 0.5303, 0.719, 0.7818], ["O", 0.6569, 0.2154, 0.1789], ["O", 0.0317, 0.5946, 0.3036], ["O", 0.2091, 0.0946, 0.7192], ["O", 0.576, 0.5645, 0.8698], ["Mg", 0.7038, 0.43, 0.6015], ["Hf", 0.5917, 0.0341, 0.4828], ["O", 0.6718, 0.6149, 0.6222], ["Mg", 0.5586, 0.067, 0.2196], ["Hf", 0.7566, 0.9448, 0.7594], ["Hf", 0.1165, 0.9408, 0.8362], ["O", 0.8056, 0.4567, 0.7547], ["O", 0.6496, 0.2744, 0.9397], ["O", 0.1706, 0.6169, 0.66], ["Mg", 0.3343, 0.13, 0.019], ["Mg", 0.7617, 0.5175, 0.1992], ["O", 0.2631, 0.6677, 0.4492], ["Mg", 0.2764, 0.4963, 0.5508], ["O", 0.3706, 0.2742, 0.1422], ["O", 0.9442, 0.6549, 0.8643], ["O", 0.7106, 0.7812, 0.8467], ["Mg", 0.1447, 0.1396, 0.5333], ["Hf", 0.1842, 0.2884, 0.7775], ["O", 0.0519, 0.4251, 0.7988], ["O", 0.8474, 0.3834, 0.2776], ["Hf", 0.122, 0.6024, 0.8464], ["O", 0.9857, 0.0472, 0.5073], ["O", 0.7415, 0.1252, 0.7025], ["O", 0.4798, 0.6893, 0.2378], ["Hf", 0.076, 0.6357, 0.4865], ["Hf", 0.3745, 0.8015, 0.3495], ["Mg", 0.9179, 0.7559, 0.3055], ["Hf", 0.8248, 0.6413, 0.7253], ["Hf", 0.4395, 0.4551, 0.7895], ["Hf", 0.5335, 0.5451, 0.3605], ["O", 0.8472, 0.3335, 0.5321], ["O", 0.4658, 0.0046, 0.0789], ["O", 0.6286, 0.9022, 0.6054], ["Mg", 0.9712, 0.4165, 0.6389], ["Hf", 0.4557, 0.2894, 0.5171], ["O", 0.7561, 0.1158, 0.4441], ["O", 0.0995, 0.4445, 0.4911], ["Mg", 0.54, 0.3237, 0.0951], ["O", 0.5237, 0.9285, 0.3422], ["O", 0.4074, 0.196, 0.8502], ["O", 0.2016, 0.1066, 0.1692], ["O", 0.1647, 0.3886, 0.2131], ["Hf", 0.2649, 0.4152, 0.0445], ["Mg", 0.7146, 0.276, 0.3488], ["O", 0.5064, 0.7066, 0.4646], ["O", 0.32, 0.8966, 0.4928], ["O", 0.613, 0.3967, 0.4475], ["Mg", 0.0514, 0.1626, 0.0633], ["O", 0.007, 0.7909, 0.4551], ["O", 0.2518, 0.8129, 0.1982], ["Mg", 0.8868, 0.0199, 0.3547], ["Mg", 0.3067, 0.8326, 0.0151], ["O", 0.4053, 0.6047, 0.6912], ["O", 0.6478, 0.7246, 0.0786], ["O", 0.7992, 0.5041, 0.0251], ["O", 0.1447, 0.8521, 0.677], ["O", 0.8845, 0.7491, 0.126]]}, "structure_after_r2scan": {"lattice_angstrom": [[10.931, 0.031, 0.321], [0.031, 11.025, -0.219], [0.321, -0.219, 10.888]], "sites_fractional": [["O", 0.181, 0.2532, 0.9628], ["O", 0.4122, 0.8429, 0.7313], ["O", 0.9498, 0.9677, 0.7628], ["Mg", 0.6416, 0.7961, 0.2505], ["O", 0.5776, 0.0003, 0.839], ["Hf", 0.8758, 0.9376, 0.1052], ["O", 0.6853, 0.9454, 0.1524], ["O", 0.0969, 0.5333, 0.0264], ["O", 0.9377, 0.5952, 0.5923], ["Mg", 0.7088, 0.4395, 0.8918], ["O", 0.5511, 0.1696, 0.3826], ["Hf", 0.6726, 0.7511, 0.5147], ["O", 0.4413, 0.4281, 0.9876], ["O", 0.4976, 0.1141, 0.6102], ["Hf", 0.4936, 0.6057, 0.0641], ["O", 0.9253, 0.264, 0.9789], ["Hf", 0.4031, 0.0299, 0.7587], ["Mg", 0.5965, 0.1958, 0.7784], ["Hf", 0.2315, 0.24, 0.2867], ["Hf", 0.7734, 0.1828, 0.0262], ["Hf", 0.3142, 0.7496, 0.6153], ["O", 0.3194, 0.3401, 0.6587], ["O", 0.2992, 0.1868, 0.4429], ["Hf", 0.8992, 0.176, 0.5852], ["O", 0.0392, 0.9774, 0.0082], ["O", 0.5621, 0.3459, 0.6778], ["O", 0.7434, 0.8679, 0.387], ["O", 0.3824, 0.4278, 0.4248], ["O", 0.9796, 0.9328, 0.2543], ["O", 0.8841, 0.1183, 0.1624], ["O", 0.3104, 0.5836, 0.1129], ["Hf", 0.9921, 0.3984, 0.347], ["O", 0.2825, 0.9861, 0.9144], ["O", 0.0484, 0.2249, 0.3455], ["O", 0.4621, 0.7615, 0.9625], ["O", 0.5693, 0.4799, 0.1905], ["Mg", 0.1434, 0.6372, 0.1721], ["Mg", 0.9575, 0.4337, 0.9685], ["Mg", 0.8077, 0.6787, 0.0009], ["O", 0.1763, 0.77, 0.9102], ["Mg", 0.9922, 0.8909, 0.5936], ["O", 0.6943, 0.6335, 0.3537], ["O", 0.0377, 0.2469, 0.672], ["O", 0.8269, 0.809, 0.6312], ["O", 0.2627, 0.4581, 0.8618], ["Mg", 0.1326, 0.9476, 0.1688], ["O", 0.7775, 0.0087, 0.9506], ["Hf", 0.5936, 0.896, 0.9969], ["Mg", 0.5312, 0.7072, 0.7853], ["O", 0.6464, 0.2145, 0.1662], ["O", 0.0218, 0.5895, 0.31], ["O", 0.2181, 0.0868, 0.721], ["O", 0.5761, 0.5579, 0.8746], ["Mg", 0.7061, 0.4343, 0.5933], ["Hf", 0.6236, 0.0228, 0.4676], ["O", 0.6654, 0.62, 0.6364], ["Mg", 0.5471, 0.0684, 0.2181], ["Hf", 0.7602, 0.9477, 0.758], ["Hf", 0.1218, 0.9359, 0.8316], ["O", 0.8057, 0.4635, 0.7434], ["O", 0.655, 0.2791, 0.9306], ["O", 0.1813, 0.6119, 0.6576], ["Mg", 0.3323, 0.1296, 0.0193], ["Mg", 0.7518, 0.5196, 0.2025], ["O", 0.2657, 0.6745, 0.4341], ["Mg", 0.2624, 0.4718, 0.5588], ["O", 0.3622, 0.2742, 0.1464], ["O", 0.945, 0.6613, 0.8633], ["O", 0.7108, 0.785, 0.8501], ["Mg", 0.2015, 0.059, 0.537], ["Hf", 0.1795, 0.2835, 0.7789], ["O", 0.0525, 0.4323, 0.8031], ["O", 0.8352, 0.3852, 0.2685], ["Hf", 0.1247, 0.6031, 0.8478], ["O", 0.0133, 0.0473, 0.5101], ["O", 0.7585, 0.1249, 0.6973], ["O", 0.4736, 0.6903, 0.2495], ["Hf", 0.0827, 0.6392, 0.4807], ["Hf", 0.361, 0.8151, 0.3417], ["Mg", 0.9085, 0.7822, 0.3172], ["Hf", 0.8245, 0.6492, 0.7285], ["Hf", 0.4416, 0.4481, 0.7926], ["Hf", 0.5169, 0.545, 0.3671], ["O", 0.869, 0.3438, 0.5175], ["O", 0.4581, 0.9993, 0.0796], ["O", 0.6285, 0.9112, 0.6087], ["Mg", 0.9734, 0.4242, 0.6453], ["Hf", 0.4603, 0.2786, 0.5139], ["O", 0.781, 0.1239, 0.4342], ["O", 0.1028, 0.4444, 0.4895], ["Mg", 0.5326, 0.3227, 0.0912], ["O", 0.5141, 0.9303, 0.3405], ["O", 0.4169, 0.1904, 0.8533], ["O", 0.193, 0.1076, 0.1662], ["O", 0.1498, 0.3888, 0.2162], ["Hf", 0.258, 0.4152, 0.0504], ["Mg", 0.7083, 0.2708, 0.3341], ["O", 0.4891, 0.7137, 0.4863], ["O", 0.3057, 0.9064, 0.4982], ["O", 0.6098, 0.4003, 0.444], ["Mg", 0.0474, 0.1663, 0.0614], ["O", 0.0155, 0.7933, 0.448], ["O", 0.2475, 0.8214, 0.1945], ["Mg", 0.9394, 0.0834, 0.3373], ["Mg", 0.3108, 0.8389, 0.0077], ["O", 0.4089, 0.5945, 0.6997], ["O", 0.6452, 0.7192, 0.0826], ["O", 0.7999, 0.506, 0.026], ["O", 0.149, 0.8415, 0.6709], ["O", 0.881, 0.7594, 0.1377]]}, "run_times": ["r²SCAN and HSE06 on the channel in our DFT code, 2 runs (3 to 12 atoms): 24 to 45 s each on 16 vCPUs (AMD EPYC, Intel Xeon).", "melt, quench and vibrations of the glass with PET-MAD, 6 runs (110 atoms): 1,648 to 2,528 s each on 4 vCPUs (AMD EPYC).", "r²SCAN relaxation of the glass in our DFT code, 6 runs (110 atoms): 123 to 495 s each on 16 vCPUs (AMD EPYC, Intel Xeon).", "levels of the glass in our DFT code, once with HSE06 and twice with dielectric-dependent PBE0, 6 runs (110 atoms): 381 to 506 s each on 16 vCPUs (AMD EPYC).", "melt and quench of the film with PET-MAD, 16 runs (142 atoms): 811 to 3,202 s each on 4 vCPUs (AMD EPYC, Intel Xeon).", "relaxation of the sheet on the film with PET-MAD and D3, 16 runs (178 atoms): 383 to 1,352 s each on 4 vCPUs (AMD EPYC).", "r²SCAN+rVV10 relaxation of the stack in our DFT code, 16 runs (178 atoms): 99 to 812 s each on 16 vCPUs (AMD EPYC, Intel Xeon)."]}